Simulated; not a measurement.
{"formula": "BaNiF4", "space_group": "Cmc2_1", "property": "the electronic and static permittivities, Born charges and optical vibrations at Γ", "method": {"name": "the dielectric response, starting from the crystal as relaxed in PBE+D3", "program": "our DFT code", "run_in": "PBE+D3", "as_run": ["Our DFT code calculated the response to a field and the vibrations at Γ by perturbation theory in PBE+D3, for the relaxed crystal, in its magnetic order and averaged over that order's domains."], "by_quantity": ["birefringence: PBE+D3, of the electrons alone, at long wavelengths; in size", "refractive index: PBE+D3, of the electrons alone, at long wavelengths"], "in_general": "Perturbation theory gives the electronic permittivity and, except in most magnets, the Born charges. Where it can't take the ground state's functional, another stands in. Harmonic vibrations give the ions' part. Against measurements, r²SCAN's electronic permittivity was typically 5% off (HSE06's 2%), at worst 31% high or 66% low, and the top frequency 3%. Across 120 crystals, r²SCAN's static permittivity was typically 4% off below 20, and 21% above. Our DFT code gives the electrons' response and force constants. A repeat uses VASP. Our own scripts take slopes where runs give only forces or Berry phases, impose symmetry and sum rules, find the modes, and apply Gonze and Lee's formulas."}, "notes": ["Our DFT code calculated the response to a field and the vibrations at Γ by perturbation theory in PBE+D3, for the relaxed crystal, in its magnetic order and averaged over that order's domains."], "values": {"electronic_permittivity": 3.05, "static_permittivity": 11.9, "refractive_index": 1.745, "birefringence": 0.207, "lowest_optical_vibration_at_Γ_in_cm⁻¹": 47, "highest_vibration_at_Γ_without_the_longitudinal_shift_in_cm⁻¹": 465, "highest_vibration_at_Γ_with_the_longitudinal_shift_in_cm⁻¹": 482}, "structure": {"cell": {"a": 4.182, "b": 14.606, "c": 5.823}, "sites": [["Ba", "4a", 0, 0.1458, 0], ["Ni", "4a", 0, 0.4122, 0.0401], ["F", "4a", 0, 0.0814, 0.5446], ["F", "4a", 0, 0.3011, 0.2378], ["F", "4a", 0, 0.3338, 0.7652], ["F", "4a", 0, 0.4739, 0.3541]], "relaxed_in": "PBE+D3", "starting_structure": "a measured one from the Crystallography Open Database"}, "notes_on_the_results": {"notes": ["Electronic permittivity ε∞, with the ions held: 3.45 along a, 2.73 along b and 2.96 along c, with a mean of 3.05. Well below the gap and above the vibrations, the mean gives a refractive index of 1.745, and the birefringence is 0.207.", "Born charges in e, as means over directions: Ba +2.72 (principal values +2.37, +2.88 and +2.90), Ni +2.10, F1 −1.20 (principal values −1.94, −0.98 and −0.68), F2 −1.27 (principal values −1.54, −1.20 and −1.08), F3 −1.25 (principal values −1.59, −1.21 and −0.97), F4 −1.09 (principal values −1.55, −0.87 and −0.86). For a shift and a field along c they are +2.75, +2.17, −0.95, −1.21, −1.48 and −1.29.", "Static permittivity, with the ions free and the cell held: 9.58 along a, 17.1 along b and 9.20 along c, with a mean of 11.9. Of the 8.90 that the ions add to the mean, 3.52 comes from the vibration at 47 cm⁻¹ (kinetic energy 59% Ba and 31% F) and 1.10 from that at 222 cm⁻¹ (67% F and 31% Ni). The polar vibrations' mean frequency, weighted by what each adds and taken over inverse squares, is 69 cm⁻¹.", "Optical vibrations at Γ, without the longitudinal shift, run from 47 to 465 cm⁻¹, and number 33. The lowest one's kinetic energy is 59% Ba and 31% F, and the highest one's 93% F. With the field that a long polar wave brings, the highest frequency in any direction is 482 cm⁻¹, and that vibration's kinetic energy is 79% F and 20% Ni."]}, "run_times": {"this_calculation": ["Our DFT code, PBE+D3 DFPT Γ-point phonons, permittivity and Born charges with their ground state (24 atoms, 48 k-points, 64-point k-mesh for the field's response in a reduced basis, spin-polarised): 50 min on 16 vCPUs (AMD EPYC)."]}}